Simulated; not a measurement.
{"series": "H₂ molecules in amorphous In–Ga–Zn oxide (In:Ga:Zn = 4:2:3)", "what_changes": "the site", "about": "These values are gathered from the members' own records, and the series may have further members that aren't given here. A pair of members is compared in the methods that have both. The methods disagree on it if two put it in opposite orders, each by more than any stated margin, and it's otherwise too close to tell if one is within that margin. Signs are counted likewise. A percentage is null where the mean size is within the margin. Agreement between methods doesn't show that they're right.", "quantities": [{"quantity": "the formation energy at charge 0, where H₂ stays whole, in eV", "methods_and_checks": ["Plane-wave PAW DFT, in periodic amorphous cells of about 72 metal atoms that a learned potential quenched and r²SCAN relaxed. r²SCAN found the structures, and the hybrids are single points there. DD-PBE0 has 1/ε∞ of exact exchange, and HISS is a double range-separated hybrid. \"HSE06, relaxed\" is no single point, but has each structure converged again in HSE06. At each charge DFT relaxed starting structures about the site, and for a full shell that stayed there a learned potential proposed more. The lowest form at the site was taken, which needn't be the lowest in the cell. Where hops were searched, it then settled, step by step, into any lower minimum that it reaches with its electrons kept, either over less than 0.2 eV or, if that minimum is no hop away, by a way no higher than its lowest hop. Values are for the settled form unless they say otherwise. Only intact H₂ was searched, and a split pair may lie lower. Its turning is treated as a harmonic vibration, which is crude in a wide void. A formation energy has the Fermi level at the conduction edge, counts O from ½O₂ and H from ½H₂ at rest, and has Kumagai and Oba's correction for a charge's images. A level (q/q′) is the Fermi level at which those charges tie. Levels are counted from the same method's conduction edge in the perfect cell, with its atoms at rest, so a negative one is in the gap and a positive one in the band. A site that has no such form, as one that traps nothing, has no value. From each method's conduction edge, 29 levels lay on average 0.57 eV higher in r²SCAN than in the RPA with G₀W₀'s edge, and 0.40 higher in HSE06 (19 and 14% of G₀W₀'s gap). DD-PBE0's and HISS's differed from the RPA's by 2 and 5% of it (root mean squares), though their gaps are 17% wider. In a larger sample r²SCAN's offset from the RPA was about 60% greater in Ga₂O₃ than in In-rich films, and HSE06's 35% (from seven and eight levels), so both probably understate a fall in levels with Ga. Shallow forms may ionise in a larger cell, and are commonest in films with little Ga. We found no measured energy of H₂ in such a film, so that is unchecked. In crystalline ZnO, r²SCAN's harmonic H–H stretch was 1.4% under the one that measured lines imply."], "members": [{"member": "cell 1, site 76", "r²SCAN": 0.18, "HSE06": 0.28, "DD-PBE0": 0.26, "HISS": 0.2, "HSE06, relaxed": 0.29}, {"member": "cell 2, site 95", "r²SCAN": 0.28, "HSE06": 0.39, "DD-PBE0": 0.37, "HISS": 0.31, "HSE06, relaxed": 0.39}, {"member": "cell 3, site 128", "r²SCAN": 0.22, "HSE06": 0.33, "DD-PBE0": 0.32, "HISS": 0.32, "HSE06, relaxed": 0.33}, {"member": "cell 4, site 94", "r²SCAN": 0.05, "HSE06": 0.17, "DD-PBE0": 0.16, "HISS": 0.13, "HSE06, relaxed": 0.17}, {"member": "cell 5, site 77", "r²SCAN": 0.18, "HSE06": 0.3, "DD-PBE0": 0.28, "HISS": 0.23, "HSE06, relaxed": 0.3}, {"member": "cell 6, site 145", "r²SCAN": 0.11, "HSE06": 0.24, "DD-PBE0": 0.22, "HISS": 0.17, "HSE06, relaxed": 0.26}], "agreement": {"margin": 0.05, "all methods": {"on_each_member's_sign": {"agree": 5, "disagree": 0, "too_close_to_tell": 1}, "on_each_pair's_order": {"agree": 8, "disagree": 0, "too_close_to_tell": 7}}, "HSE06 against r²SCAN": {"on_each_member's_sign": {"agree": 5, "disagree": 0, "too_close_to_tell": 1}, "on_each_pair's_order": {"agree": 11, "disagree": 0, "too_close_to_tell": 4}, "mean_difference": 0.115, "mean_absolute_difference_as_percent_of_the_mean_size": 67.6, "mean_absolute_difference_in_changes_between_members_as_percent_of_their_mean_size": 12.8}, "DD-PBE0 against r²SCAN": {"on_each_member's_sign": {"agree": 5, "disagree": 0, "too_close_to_tell": 1}, "on_each_pair's_order": {"agree": 10, "disagree": 0, "too_close_to_tell": 5}, "mean_difference": 0.0983, "mean_absolute_difference_as_percent_of_the_mean_size": 57.8, "mean_absolute_difference_in_changes_between_members_as_percent_of_their_mean_size": 14.2}, "HISS against r²SCAN": {"on_each_member's_sign": {"agree": 5, "disagree": 0, "too_close_to_tell": 1}, "on_each_pair's_order": {"agree": 9, "disagree": 0, "too_close_to_tell": 6}, "mean_difference": 0.0567, "mean_absolute_difference_as_percent_of_the_mean_size": 33.3, "mean_absolute_difference_in_changes_between_members_as_percent_of_their_mean_size": 37.8}, "HSE06, relaxed against r²SCAN": {"on_each_member's_sign": {"agree": 5, "disagree": 0, "too_close_to_tell": 1}, "on_each_pair's_order": {"agree": 10, "disagree": 0, "too_close_to_tell": 5}, "mean_difference": 0.12, "mean_absolute_difference_as_percent_of_the_mean_size": 70.6, "mean_absolute_difference_in_changes_between_members_as_percent_of_their_mean_size": 16.2}}}, {"quantity": "the barrier of the lowest hop found at charge 0 (from H₂ to one H on metal and a hydroxyl), in eV", "methods_and_checks": ["Plane-wave PAW DFT, in periodic amorphous cells of about 72 metal atoms that a learned potential quenched and r²SCAN relaxed. r²SCAN found the structures, and the hybrids are single points there. DD-PBE0 has 1/ε∞ of exact exchange, and HISS is a double range-separated hybrid. \"HSE06, relaxed\" is no single point, but has each structure converged again in HSE06. At each charge DFT relaxed starting structures about the site, and for a full shell that stayed there a learned potential proposed more. The lowest form at the site was taken, which needn't be the lowest in the cell. Where hops were searched, it then settled, step by step, into any lower minimum that it reaches with its electrons kept, either over less than 0.2 eV or, if that minimum is no hop away, by a way no higher than its lowest hop. Values are for the settled form unless they say otherwise. Only intact H₂ was searched, and a split pair may lie lower. Its turning is treated as a harmonic vibration, which is crude in a wide void. A hop moves an O or H by over 1.5 Å to another site, or changes what an H is bonded to. It keeps any trapped electrons at every minimum and saddle on its way, and in r²SCAN has a barrier back of at least 0.15 eV. Its barrier is r²SCAN's highest saddle over the start, with no zero-point energy or correction for images. Where it has several, those within 0.1 eV of that one were tested too, and some lower ones, as where its prefactor is large. Its rate adds the waiting time over any of them that lengthens the wait by a quarter or more in some method. An untested one may still be the slowest. A rate is along that one way, and counts no time in any minimum but the start. A hop's end may fall further. A single hop may be undone, so these aren't the activation energies of diffusion. A hop is a site's lowest of its sort in r²SCAN, even where the defect would sooner ionise. A site has no value where none of that sort was converged, and may have none where its search suggests a lower one, so those that have one needn't be typical. Nor has it one in a method in which the hop is shallow, with a filled level at its start or a counted saddle over the conduction edge or within 0.3 eV of it. Against the RPA at the same structures, 36 barriers of defects with H were on average 12% lower in r²SCAN, and 7 to 8% in HSE06 and DD-PBE0, while HISS's scattered by 12%. For 24 of bare vacancies, the root mean square difference was 5% in HSE06 and DD-PBE0, 10% in r²SCAN and 14% in HISS. Converged again in cells eight times as large, in r²SCAN at the lower cutoff, 61 barriers moved by 0.10 eV (root mean square; 12% of their mean), and most where the defect rearranges the film widely. Nine more had saddles whose filled level lay over r²SCAN's conduction edge or within 0.3 eV of it, and at least four of those ionised. Even with their electrons kept at the defect, the nine fell by 25% on average (17% in HSE06 at those structures), and two by over 75%. We found no measured barrier or rate that is known to be this defect's, so these values are unchecked. Models of films' anneals and transistors' drift that were built on like calculations have missed their tests against measurements."], "members": [{"member": "cell 1, site 76", "r²SCAN": 0.34, "HSE06": 0.36, "DD-PBE0": 0.38, "HISS": 0.48, "HSE06, relaxed": 0.36}, {"member": "cell 2, site 95", "r²SCAN": 0.43, "HSE06": 0.46, "DD-PBE0": 0.48, "HISS": 0.65, "HSE06, relaxed": 0.46}, {"member": "cell 3, site 128", "r²SCAN": 0.49, "HSE06": 0.52, "DD-PBE0": 0.53, "HISS": 0.63, "HSE06, relaxed": 0.52}, {"member": "cell 4, site 94", "r²SCAN": 0.66, "HSE06": 0.57, "DD-PBE0": 0.56, "HISS": 0.53, "HSE06, relaxed": 0.57}, {"member": "cell 5, site 77", "r²SCAN": 0.48, "HSE06": 0.49, "DD-PBE0": 0.5, "HISS": 0.6, "HSE06, relaxed": 0.48}, {"member": "cell 6, site 145", "r²SCAN": 0.35, "HSE06": 0.35, "DD-PBE0": 0.35, "HISS": 0.42, "HSE06, relaxed": 0.33}], "agreement": {"margin": 0.05, "all methods": {"on_each_member's_sign": {"agree": 6, "disagree": 0}, "on_each_pair's_order": {"agree": 7, "disagree": 3, "too_close_to_tell": 5}}, "HSE06 against r²SCAN": {"on_each_member's_sign": {"agree": 6, "disagree": 0}, "on_each_pair's_order": {"agree": 11, "disagree": 0, "too_close_to_tell": 4}, "mean_difference": 0.0, "mean_absolute_difference_as_percent_of_the_mean_size": 6.5, "mean_absolute_difference_in_changes_between_members_as_percent_of_their_mean_size": 33.8}, "DD-PBE0 against r²SCAN": {"on_each_member's_sign": {"agree": 6, "disagree": 0}, "on_each_pair's_order": {"agree": 10, "disagree": 0, "too_close_to_tell": 5}, "mean_difference": 0.00833, "mean_absolute_difference_as_percent_of_the_mean_size": 9.1, "mean_absolute_difference_in_changes_between_members_as_percent_of_their_mean_size": 43.0}, "HISS against r²SCAN": {"on_each_member's_sign": {"agree": 6, "disagree": 0}, "on_each_pair's_order": {"agree": 7, "disagree": 3, "too_close_to_tell": 5}, "mean_difference": 0.0933, "mean_absolute_difference_as_percent_of_the_mean_size": 29.8, "mean_absolute_difference_in_changes_between_members_as_percent_of_their_mean_size": 95.7}, "HSE06, relaxed against r²SCAN": {"on_each_member's_sign": {"agree": 6, "disagree": 0}, "on_each_pair's_order": {"agree": 11, "disagree": 0, "too_close_to_tell": 4}, "mean_difference": -0.005, "mean_absolute_difference_as_percent_of_the_mean_size": 6.9, "mean_absolute_difference_in_changes_between_members_as_percent_of_their_mean_size": 37.2}}}, {"quantity": "the barrier of the lowest hop found at charge 0 (H₂ moves to another place), in eV", "methods_and_checks": ["Plane-wave PAW DFT, in periodic amorphous cells of about 72 metal atoms that a learned potential quenched and r²SCAN relaxed. r²SCAN found the structures, and the hybrids are single points there. DD-PBE0 has 1/ε∞ of exact exchange, and HISS is a double range-separated hybrid. \"HSE06, relaxed\" is no single point, but has each structure converged again in HSE06. At each charge DFT relaxed starting structures about the site, and for a full shell that stayed there a learned potential proposed more. The lowest form at the site was taken, which needn't be the lowest in the cell. Where hops were searched, it then settled, step by step, into any lower minimum that it reaches with its electrons kept, either over less than 0.2 eV or, if that minimum is no hop away, by a way no higher than its lowest hop. Values are for the settled form unless they say otherwise. Only intact H₂ was searched, and a split pair may lie lower. Its turning is treated as a harmonic vibration, which is crude in a wide void. A hop moves an O or H by over 1.5 Å to another site, or changes what an H is bonded to. It keeps any trapped electrons at every minimum and saddle on its way, and in r²SCAN has a barrier back of at least 0.15 eV. Its barrier is r²SCAN's highest saddle over the start, with no zero-point energy or correction for images. Where it has several, those within 0.1 eV of that one were tested too, and some lower ones, as where its prefactor is large. Its rate adds the waiting time over any of them that lengthens the wait by a quarter or more in some method. An untested one may still be the slowest. A rate is along that one way, and counts no time in any minimum but the start. A hop's end may fall further. A single hop may be undone, so these aren't the activation energies of diffusion. A hop is a site's lowest of its sort in r²SCAN, even where the defect would sooner ionise. A site has no value where none of that sort was converged, and may have none where its search suggests a lower one, so those that have one needn't be typical. Nor has it one in a method in which the hop is shallow, with a filled level at its start or a counted saddle over the conduction edge or within 0.3 eV of it. Against the RPA at the same structures, 36 barriers of defects with H were on average 12% lower in r²SCAN, and 7 to 8% in HSE06 and DD-PBE0, while HISS's scattered by 12%. For 24 of bare vacancies, the root mean square difference was 5% in HSE06 and DD-PBE0, 10% in r²SCAN and 14% in HISS. Converged again in cells eight times as large, in r²SCAN at the lower cutoff, 61 barriers moved by 0.10 eV (root mean square; 12% of their mean), and most where the defect rearranges the film widely. Nine more had saddles whose filled level lay over r²SCAN's conduction edge or within 0.3 eV of it, and at least four of those ionised. Even with their electrons kept at the defect, the nine fell by 25% on average (17% in HSE06 at those structures), and two by over 75%. We found no measured barrier or rate that is known to be this defect's, so these values are unchecked. Models of films' anneals and transistors' drift that were built on like calculations have missed their tests against measurements."], "members": [{"member": "cell 1, site 76", "r²SCAN": 1.21, "HSE06": 1.17, "DD-PBE0": 1.17, "HISS": 1.18, "HSE06, relaxed": 1.17}, {"member": "cell 2, site 95", "r²SCAN": 1.29, "HSE06": 1.24, "DD-PBE0": 1.24, "HISS": 1.26, "HSE06, relaxed": 1.25}, {"member": "cell 3, site 128", "r²SCAN": 2.43, "HSE06": 2.45, "DD-PBE0": 2.45, "HISS": 2.49, "HSE06, relaxed": 2.45}, {"member": "cell 5, site 77", "r²SCAN": 0.63, "HSE06": 0.58, "DD-PBE0": 0.57, "HISS": 0.55, "HSE06, relaxed": 0.58}, {"member": "cell 6, site 145", "r²SCAN": 1.08, "HSE06": 1.18, "DD-PBE0": 1.19, "HISS": 1.29, "HSE06, relaxed": 1.16}], "agreement": {"margin": 0.05, "all methods": {"on_each_member's_sign": {"agree": 5, "disagree": 0}, "on_each_pair's_order": {"agree": 8, "disagree": 1, "too_close_to_tell": 1}}, "HSE06 against r²SCAN": {"on_each_member's_sign": {"agree": 5, "disagree": 0}, "on_each_pair's_order": {"agree": 9, "disagree": 0, "too_close_to_tell": 1}, "mean_difference": -0.004, "mean_absolute_difference_as_percent_of_the_mean_size": 3.9, "mean_absolute_difference_in_changes_between_members_as_percent_of_their_mean_size": 9.7}, "DD-PBE0 against r²SCAN": {"on_each_member's_sign": {"agree": 5, "disagree": 0}, "on_each_pair's_order": {"agree": 8, "disagree": 0, "too_close_to_tell": 2}, "mean_difference": -0.004, "mean_absolute_difference_as_percent_of_the_mean_size": 4.2, "mean_absolute_difference_in_changes_between_members_as_percent_of_their_mean_size": 10.8}, "HISS against r²SCAN": {"on_each_member's_sign": {"agree": 5, "disagree": 0}, "on_each_pair's_order": {"agree": 8, "disagree": 1, "too_close_to_tell": 1}, "mean_difference": 0.026, "mean_absolute_difference_as_percent_of_the_mean_size": 6.2, "mean_absolute_difference_in_changes_between_members_as_percent_of_their_mean_size": 17.6}, "HSE06, relaxed against r²SCAN": {"on_each_member's_sign": {"agree": 5, "disagree": 0}, "on_each_pair's_order": {"agree": 9, "disagree": 0, "too_close_to_tell": 1}, "mean_difference": -0.006, "mean_absolute_difference_as_percent_of_the_mean_size": 3.5, "mean_absolute_difference_in_changes_between_members_as_percent_of_their_mean_size": 8.4}}}]}